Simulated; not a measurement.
{"formula": "Nd4V5Si4O22", "space_group": "P-1", "property": "electric field gradients and quadrupole couplings", "method": {"name": "r²SCAN+U (U = 1 eV on V)", "program": "our DFT code", "known_error": "In our tests on 74 crystals, none a known magnet or with a U, 83 quadrupole couplings lay typically 10% from the measured ones, but small ones can be far off, and in four salts with nearly degenerate d orbitals Fe's Mössbauer splittings were mostly 1.6 to 3 times too large."}, "notes": ["The gradients are for atoms at rest. Vzz is the tensor's principal value of largest size. A coupling is the size of eQVzz/h, for the isotope's tabulated quadrupole moment Q (Stone, IAEA, INDC(NDS)-0833, 2021). A site's number counts its element's sites in the structure's order.", "The gradients are those of the magnetic state, whose order, uneven filling of the orbitals or slight distortion can give a site a gradient or an asymmetry that the structure's symmetry forbids. Where it makes a site's atoms differ, the largest is given. An NQR line leaves out the hyperfine field of that order, which would split it.", "Any hyperfine field from the 4f moments of Nd is left out.", "The remaining notes are on the crystal's structure and ground state.", "Nd is calculated as trivalent, with its 4f electrons held in the core, so their moment and levels are left out. Its PAW file is pslibrary's, regenerated with an added f projector that was set by agreement with VASP.", "In our tests on oxides, the gap in r²SCAN with a U missed measured ones by 0.5 eV on average, and was about as often too wide as too narrow.", "r²SCAN+U can choose the wrong magnetic order, or give one to a crystal that really has none.", "With a U, an order of the d orbitals can distort a crystal far more than it really does."], "caution": "Some of these results are doubtful; see the notes after them.", "structure": {"cell": {"a": 5.614, "b": 7.236, "c": 11.041, "alpha": 80.16, "beta": 89.72, "gamma": 67.55}, "sites": [["Nd", "2i", 0.1332, 0.7125, 0.2568], ["Nd", "2i", 0.4152, 0.145, 0.251], ["V", "1a", 0, 0, 0], ["V", "1b", 0, 0, 0.5], ["V", "1c", 0, 0.5, 0], ["V", "1d", 0.5, 0, 0], ["V", "1e", 0.5, 0.5, 0], ["Si", "2i", 0.2011, 0.5921, 0.7293], ["Si", "2i", 0.3669, 0.2754, 0.5428], ["O", "2i", 0.0137, 0.4511, 0.1835], ["O", "2i", 0.0624, 0.8229, 0.6604], ["O", "2i", 0.1503, 0.7001, 0.0143], ["O", "2i", 0.2165, 0.1209, 0.5835], ["O", "2i", 0.2383, 0.0448, 0.868], ["O", "2i", 0.2466, 0.4367, 0.6348], ["O", "2i", 0.2723, 0.9557, 0.1297], ["O", "2i", 0.3233, 0.3747, 0.4009], ["O", "2i", 0.3298, 0.8441, 0.408], ["O", "2i", 0.3607, 0.2863, 0.0221], ["O", "2i", 0.4649, 0.548, 0.8079]], "relaxed_in": "r²SCAN+U (U = 1 eV on V)", "starting_structure": "a measured one from the Crystallography Open Database"}, "values": {"sites": {"Nd1": {"Vzz_1e21_V_per_m2": null}, "Nd2": {"Vzz_1e21_V_per_m2": null}, "V1": {"Vzz_1e21_V_per_m2": 5.98, "asymmetry": 0.89, "Vzz_axis": "at 77° to its shortest bond (to O)", "isotope": "51V", "quadrupole_coupling_size_MHz": 7.52, "highest_NQR_line_MHz": 1.47}, "V2": {"Vzz_1e21_V_per_m2": -7.27, "asymmetry": 0.91, "Vzz_axis": "at 65° to its shortest bond (to O)", "isotope": "51V", "quadrupole_coupling_size_MHz": 9.14, "highest_NQR_line_MHz": 1.79}, "V3": {"Vzz_1e21_V_per_m2": -8.21, "asymmetry": 0.75, "Vzz_axis": "at 55° to its shortest bond (to O)", "isotope": "51V", "quadrupole_coupling_size_MHz": 10.3, "highest_NQR_line_MHz": 2.08}, "V4": {"Vzz_1e21_V_per_m2": 7.37, "asymmetry": 0.08, "Vzz_axis": "at 46° to its shortest bond (to O)", "isotope": "51V", "quadrupole_coupling_size_MHz": 9.27, "highest_NQR_line_MHz": 1.99}, "V5": {"Vzz_1e21_V_per_m2": 3.15, "asymmetry": 0.96, "Vzz_axis": "at 42° to its shortest bond (to O)", "isotope": "51V", "quadrupole_coupling_size_MHz": 3.96, "highest_NQR_line_MHz": 0.764}, "Si1": {"Vzz_1e21_V_per_m2": 1.99, "asymmetry": 0.91}, "Si2": {"Vzz_1e21_V_per_m2": -3.0, "asymmetry": 0.94}, "O1": {"Vzz_1e21_V_per_m2": 3.47, "asymmetry": 0.32, "isotope": "17O", "quadrupole_coupling_size_MHz": 2.15, "highest_NQR_line_MHz": 0.631}, "O2": {"Vzz_1e21_V_per_m2": 4.26, "asymmetry": 0.32, "isotope": "17O", "quadrupole_coupling_size_MHz": 2.63, "highest_NQR_line_MHz": 0.775}, "O3": {"Vzz_1e21_V_per_m2": 3.0, "asymmetry": 0.49, "isotope": "17O", "quadrupole_coupling_size_MHz": 1.86, "highest_NQR_line_MHz": 0.533}, "O4": {"Vzz_1e21_V_per_m2": 4.48, "asymmetry": 0.39, "isotope": "17O", "quadrupole_coupling_size_MHz": 2.77, "highest_NQR_line_MHz": 0.808}, "O5": {"Vzz_1e21_V_per_m2": -3.95, "asymmetry": 0.24, "isotope": "17O", "quadrupole_coupling_size_MHz": 2.44, "highest_NQR_line_MHz": 0.725}, "O6": {"Vzz_1e21_V_per_m2": 8.35, "asymmetry": 0.16, "isotope": "17O", "quadrupole_coupling_size_MHz": 5.17, "highest_NQR_line_MHz": 1.54}, "O7": {"Vzz_1e21_V_per_m2": -3.54, "asymmetry": 0.11, "isotope": "17O", "quadrupole_coupling_size_MHz": 2.19, "highest_NQR_line_MHz": 0.655}, "O8": {"Vzz_1e21_V_per_m2": 4.27, "asymmetry": 0.94, "isotope": "17O", "quadrupole_coupling_size_MHz": 2.64, "highest_NQR_line_MHz": 0.706}, "O9": {"Vzz_1e21_V_per_m2": 4.26, "asymmetry": 0.32, "isotope": "17O", "quadrupole_coupling_size_MHz": 2.64, "highest_NQR_line_MHz": 0.776}, "O10": {"Vzz_1e21_V_per_m2": 3.34, "asymmetry": 0.38, "isotope": "17O", "quadrupole_coupling_size_MHz": 2.07, "highest_NQR_line_MHz": 0.603}, "O11": {"Vzz_1e21_V_per_m2": 4.28, "asymmetry": 0.15, "isotope": "17O", "quadrupole_coupling_size_MHz": 2.65, "highest_NQR_line_MHz": 0.792}}}, "ground_state": {"method": "r²SCAN+U", "program": "our DFT code", "energy_above_hull_meV_per_atom": 0, "magnetic_order_without_4f_moments": "ferromagnetic", "kind_of_order_is_decided_in_this_method": false}, "notes_on_the_results": {"notes": ["In 10²¹ V/m², Vzz comes out as +9.89 (asymmetry 0.84) at Nd1 and −15.2 (asymmetry 0.23) at Nd2. That isn't given as a value, since the 4f electrons are frozen as a round shell, which leaves out their own gradient.", "By Löwdin's projections, V2's d orbitals hold 3.17 electrons, and dxy + dx²−y² − (dxz + dyz)/2 − dz² is −0.59, with z along the axis of Vzz; V3's d orbitals hold 3.27 electrons, and dxy + dx²−y² − (dxz + dyz)/2 − dz² is −0.56, with z along the axis of Vzz; V4's d orbitals hold 3.21 electrons, and dxy + dx²−y² − (dxz + dyz)/2 − dz² is +0.45, with z along the axis of Vzz. These counts move charge from anions to cations, so they compare only between sites with like neighbours, and to about 0.03 electron. A positive imbalance makes Vzz more positive, but uneven p orbitals, which aren't counted, often outweigh it.", "Where the asymmetry is near 1, Vzz's sign and axis say little.", "The remaining notes are on the crystal's structure and ground state.", "The crystal's relaxation began in space group C2/m with 35 atoms in the primitive cell, and didn't keep that symmetry.", "The magnetic order is undecided, since the lowest states are too close to rank with confidence.", "The electrons with a U may settle in several states, and this is the lowest that a search found in this cell."]}, "run_times": {"this_property": ["Our DFT code, r²SCAN+U single point with electric field gradients (70 atoms, 60 k-points, spin-polarised): 18 min on 16 vCPUs (AMD EPYC).", "Our DFT code, r²SCAN+U single point (70 atoms, 60 k-points, spin-polarised): 26 min on 16 vCPUs (AMD EPYC).", "Together these used 12 vCPU-hours."]}}